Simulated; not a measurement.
{"formula": "Ba20Ga5Rh7O44", "space_group": "Pm", "property": "relaxed structure and formation energy", "method": {"name": "r²SCAN", "program": "dft", "known_error": "On oxides and halides in our tests, it missed measured formation enthalpies by 0.07 eV per atom and volumes by 1% on average. Its competing phases and elements may have used any of our builds. Put on one zero, their energies agreed within 0.13 meV per atom in nine of ten, but about one magnetic run in fifty ended in another state."}, "notes": ["A learned potential took the relaxation's first steps, and DFT finished it. No distortion of lower symmetry was looked for, except any that an order of spins or orbitals brings, so the crystal may be unstable against one.", "The hull is built from a list of measured and predicted phases of these elements, in the same method. Most of those were relaxed by a learned potential and then loosely by DFT, which in a few left the potential's cell as it was.", "In our tests the cohesive energies of 22 transition metals missed by 0.4 eV per atom on average, and a compound carries its elements' errors in proportion.", "The states at the Fermi level are averaged over about 0.1 eV.", "A label such as Ba1 counts that element's sites, in the structure's order.", "The formation energy is relative to bcc Ba, α-Ga, fcc Rh and O₂ molecules.", "Our list of phases has no other structure of this formula, so none was compared.", "Without a U, r²SCAN can turn an insulating oxide or halide with moments into a metal.", "The calculation leaves out spin–orbit coupling, which is strong on Rh, and can change or remove the moments, and with them the order and any gap.", "r²SCAN can give a metal moments that are too large, or that the real one lacks, and can choose the wrong order."], "caution": "Some of these results are doubtful; see the notes after them.", "structure": {"cell": {"a": 11.114, "b": 5.8, "c": 18.885, "beta": 90.12}, "sites": [["Ba", "1a", 0, 0, 0], ["Ba", "1a", 0.072, 0, 0.269], ["Ba", "1a", 0.1552, 0, 0.8023], ["Ba", "1a", 0.2379, 0, 0.4661], ["Ba", "1a", 0.3558, 0, 0.9663], ["Ba", "1a", 0.4443, 0, 0.3036], ["Ba", "1a", 0.5219, 0, 0.7612], ["Ba", "1a", 0.6006, 0, 0.4997], ["Ba", "1a", 0.6761, 0, 0.0804], ["Ba", "1a", 0.9224, 0, 0.5814], ["Ba", "1b", 0.0164, 0.5, 0.3981], ["Ba", "1b", 0.0993, 0.5, 0.6591], ["Ba", "1b", 0.1772, 0.5, 0.0764], ["Ba", "1b", 0.4232, 0.5, 0.5787], ["Ba", "1b", 0.4985, 0.5, 0.1587], ["Ba", "1b", 0.5777, 0.5, 0.8978], ["Ba", "1b", 0.6587, 0.5, 0.3585], ["Ba", "1b", 0.7442, 0.5, 0.693], ["Ba", "1b", 0.8555, 0.5, 0.1953], ["Ba", "1b", 0.9446, 0.5, 0.8572], ["Ga", "1a", 0.2912, 0, 0.6393], ["Ga", "1a", 0.3077, 0, 0.1398], ["Ga", "1a", 0.853, 0, 0.399], ["Ga", "1b", 0.7892, 0.5, 0.5195], ["Ga", "1b", 0.8088, 0.5, 0.021], ["Rh", "1a", 0.7514, 0, 0.8931], ["Rh", "1a", 0.7535, 0, 0.2647], ["Rh", "1a", 0.8427, 0, 0.7635], ["Rh", "1b", 0.2509, 0.5, 0.2661], ["Rh", "1b", 0.2573, 0.5, 0.8966], ["Rh", "1b", 0.343, 0.5, 0.3981], ["Rh", "1b", 0.348, 0.5, 0.767], ["O", "1a", 0.0186, 0, 0.4171], ["O", "1a", 0.1436, 0, 0.5985], ["O", "1a", 0.186, 0, 0.0766], ["O", "1a", 0.4167, 0, 0.5791], ["O", "1a", 0.4556, 0, 0.0987], ["O", "1a", 0.5854, 0, 0.9204], ["O", "1a", 0.6712, 0, 0.3567], ["O", "1a", 0.7409, 0, 0.6808], ["O", "1a", 0.8557, 0, 0.1832], ["O", "1a", 0.9245, 0, 0.8592], ["O", "1b", 0.0856, 0.5, 0.2412], ["O", "1b", 0.1752, 0.5, 0.801], ["O", "1b", 0.2399, 0.5, 0.4793], ["O", "1b", 0.3599, 0.5, 0.9793], ["O", "1b", 0.4228, 0.5, 0.3017], ["O", "1b", 0.514, 0.5, 0.7403], ["O", "1b", 0.6434, 0.5, 0.5635], ["O", "1b", 0.6842, 0.5, 0.0823], ["O", "1b", 0.9139, 0.5, 0.5817], ["O", "1b", 0.9557, 0.5, 0.0626], ["O", "2c", 0.1496, 0.2671, 0.9304], ["O", "2c", 0.233, 0.2734, 0.3444], ["O", "2c", 0.296, 0.2621, 0.194], ["O", "2c", 0.3037, 0.2589, 0.6953], ["O", "2c", 0.3688, 0.2707, 0.8447], ["O", "2c", 0.4486, 0.2666, 0.4314], ["O", "2c", 0.6486, 0.234, 0.2301], ["O", "2c", 0.7309, 0.229, 0.8153], ["O", "2c", 0.795, 0.2409, 0.9654], ["O", "2c", 0.8019, 0.2443, 0.4623], ["O", "2c", 0.8619, 0.2279, 0.3138], ["O", "2c", 0.9502, 0.2333, 0.73]], "relaxed_in": "r²SCAN", "before_relaxation": {"source": "a guess, made by putting other elements into another crystal's structure, and relaxing or resizing it with learned potentials", "space_group": "Pm", "cell": {"a": 11.13, "b": 5.796, "c": 18.872, "beta": 90.04}, "sites": [["Ba", "1a", 0, 0, 0], ["Ba", "1a", 0.0696, 0, 0.2675], ["Ba", "1a", 0.1503, 0, 0.8024], ["Ba", "1a", 0.2322, 0, 0.4656], ["Ba", "1a", 0.3563, 0, 0.9667], ["Ba", "1a", 0.4433, 0, 0.3028], ["Ba", "1a", 0.5166, 0, 0.7629], ["Ba", "1a", 0.5941, 0, 0.4994], ["Ba", "1a", 0.6768, 0, 0.0811], ["Ba", "1a", 0.9155, 0, 0.5778], ["Ba", "1b", 0.012, 0.5, 0.3965], ["Ba", "1b", 0.0914, 0.5, 0.6606], ["Ba", "1b", 0.1774, 0.5, 0.0793], ["Ba", "1b", 0.4142, 0.5, 0.5783], ["Ba", "1b", 0.4988, 0.5, 0.1598], ["Ba", "1b", 0.5753, 0.5, 0.8967], ["Ba", "1b", 0.6546, 0.5, 0.3585], ["Ba", "1b", 0.7355, 0.5, 0.6933], ["Ba", "1b", 0.856, 0.5, 0.1948], ["Ba", "1b", 0.9413, 0.5, 0.8584], ["Ga", "1a", 0.2835, 0, 0.6399], ["Ga", "1a", 0.308, 0, 0.14], ["Ga", "1a", 0.8467, 0, 0.3985], ["Ga", "1b", 0.7817, 0.5, 0.5203], ["Ga", "1b", 0.8093, 0.5, 0.021], ["Rh", "1a", 0.7508, 0, 0.8921], ["Rh", "1a", 0.7521, 0, 0.2646], ["Rh", "1a", 0.838, 0, 0.7651], ["Rh", "1b", 0.2512, 0.5, 0.268], ["Rh", "1b", 0.2548, 0.5, 0.8951], ["Rh", "1b", 0.3394, 0.5, 0.3946], ["Rh", "1b", 0.3413, 0.5, 0.7686], ["O", "1a", 0.0121, 0, 0.4189], ["O", "1a", 0.1347, 0, 0.601], ["O", "1a", 0.1877, 0, 0.0756], ["O", "1a", 0.406, 0, 0.5772], ["O", "1a", 0.4572, 0, 0.1005], ["O", "1a", 0.5858, 0, 0.9205], ["O", "1a", 0.6711, 0, 0.3588], ["O", "1a", 0.7375, 0, 0.6815], ["O", "1a", 0.8541, 0, 0.181], ["O", "1a", 0.9242, 0, 0.8601], ["O", "1b", 0.0859, 0.5, 0.2407], ["O", "1b", 0.1678, 0.5, 0.8008], ["O", "1b", 0.2379, 0.5, 0.4777], ["O", "1b", 0.3554, 0.5, 0.9792], ["O", "1b", 0.4252, 0.5, 0.2999], ["O", "1b", 0.5061, 0.5, 0.7398], ["O", "1b", 0.6331, 0.5, 0.5615], ["O", "1b", 0.6876, 0.5, 0.0843], ["O", "1b", 0.9019, 0.5, 0.5857], ["O", "1b", 0.9585, 0.5, 0.0594], ["O", "2c", 0.1505, 0.2631, 0.9285], ["O", "2c", 0.2278, 0.2692, 0.3443], ["O", "2c", 0.2941, 0.2599, 0.1953], ["O", "2c", 0.2962, 0.258, 0.6967], ["O", "2c", 0.3681, 0.2678, 0.8451], ["O", "2c", 0.4426, 0.2635, 0.4284], ["O", "2c", 0.648, 0.2379, 0.231], ["O", "2c", 0.7248, 0.2312, 0.8154], ["O", "2c", 0.7946, 0.2422, 0.9644], ["O", "2c", 0.798, 0.2436, 0.4637], ["O", "2c", 0.8612, 0.2268, 0.314], ["O", "2c", 0.9422, 0.2373, 0.7327]]}}, "values": {"formation_energy_eV_per_atom": -2.265, "energy_above_hull_meV_per_atom": 0, "cohesive_energy_eV_per_atom": 5.13, "band_gap_eV": 0.0, "states_at_fermi_level_per_eV_per_atom": 0.16, "unenhanced_sommerfeld_coefficient_mJ_per_K2_per_mol_of_atoms": 0.38, "density_g_per_cm3": 6.16, "volume_Å3_per_atom": 16.02, "magnetic_order": "ferromagnetic", "kind_of_order_is_decided_in_this_method": false, "net_moment_μB_per_formula_unit": 12.0, "dimensions_of_bonding": 3, "is_polar": true, "nearest_neighbours_Å": {"Ga–O": 1.8, "Rh–O": 1.89, "Ba–O": 2.47}, "neighbours": {"Ba1, Ba8 and Ba12": "8 O (6 at 2.52 to 2.81 and 2 at 3.16 to 3.18 Å) [more O from 3.74 Å]", "Ba2": "10 O at 2.78 to 3.24 Å [1 more O at 3.85 Å]", "Ba3, Ba6, Ba17 and Ba20": "11 O at 2.71 to 3.05 Å", "Ba4, Ba5, Ba18 and Ba19": "9 O at 2.61 to 2.91 Å", "Ba7 and Ba16": "11 O (10 at 2.79 to 3.12 and 1 at 3.63 to 3.68 Å), 1 Ga at 3.44 to 3.46 Å and 4 Rh at 3.49 to 3.57 Å", "Ba9 and Ba14": "9 O (1 at 2.47 to 2.48 and 8 at 2.77 to 3.21 Å)", "Ba10 and Ba13": "9 O at 2.47 to 3.28 Å", "Ba11": "11 O (10 at 2.82 to 3.06 and 1 at 3.65 Å), 3 Ga (1 at 3.41 and 2 at 3.42 Å) and 2 Rh at 3.61 and 3.63 Å", "Ba15": "8 O at 2.52 to 3.15 Å [1 more O at 3.72 Å]", "Ga1, Ga2, Ga4 and Ga5": "4 O at 1.80 to 1.84 Å [GaO₄ tetrahedron, angles 107 to 116°]", "Ga3": "6 O at 1.87 to 2.17 Å [GaO₆ octahedron, uneven bonds, angles 76 to 100°]", "Rh1, Rh3, Rh4, Rh5, Rh6 and Rh7": "6 O at 1.89 to 2.07 Å [RhO₆ octahedron, angles 79 to 96°]", "Rh2": "6 O at 1.90 to 2.01 Å [RhO₆ octahedron, angles 82 to 95°]", "O1": "1 Ga at 1.87 Å and 5 Ba (4 at 2.61 to 2.92 and 1 at 3.28 Å)", "O2, O5, O17 and O20": "1 Ga at 1.81 to 1.82 Å and 4 Ba (2 at 2.47 to 2.74 and 2 at 3.15 to 3.18 Å)", "O3": "1 Ga at 1.80 Å and 4 Ba (1 at 2.52, 1 at 2.81 and 2 at 2.90 Å)", "O4, O18 and O19": "1 Ga at 1.80 to 1.81 Å and 5 Ba (1 at 2.52 to 2.54, 3 at 2.83 to 2.91 and 1 at 3.63 to 3.68 Å)", "O6, O11, O16, O21, O26, O27 and O32": "1 Rh at 1.89 to 1.92 Å and 5 Ba at 2.63 to 3.28 Å", "O7 and O31": "1 Rh at 1.97 to 2.01 Å, 1 Ga at 2.09 to 2.17 Å (Rh–O–Ga 84 to 85°) and 4 Ba at 2.71 to 2.90 Å", "O8, O9, O13 and O14": "1 Rh at 1.92 to 1.93 Å and 4 Ba at 2.74 to 2.92 Å", "O10, O12, O15, O22, O25 and O28": "2 Rh at 1.99 to 2.07 Å (81 to 83° apart) and 4 Ba at 2.78 to 2.96 Å", "O23, O24 and O29": "1 Ga at 1.84 Å, 1 Rh at 2.00 to 2.01 Å (Ga–O–Rh 165 to 167°) and 4 Ba at 2.72 to 3.24 Å", "O30": "2 Ga at 1.84 and 1.94 Å (167° apart) and 4 Ba at 2.74 to 3.06 Å"}, "shortest_distances_of_other_pairs_Å": {"Rh–Rh": 2.65, "Ga–Rh": 2.76, "Ba–Ga": 3.32, "Ba–Rh": 3.37, "Ga–Ga": 3.76, "Ba–Ba": 3.78}, "lowest_mixture_of_other_formulas": [{"formula": "Ba5GaRh2O11", "space_group": "Pnma", "share_of_atoms": 0.875, "formation_energy_eV_per_atom": -2.235, "structure_is_by_analogy": true}, {"formula": "Ba3Ga4O9", "space_group": "P-1", "share_of_atoms": 0.053, "formation_energy_eV_per_atom": -2.528, "structure_is_from": "the Materials Project"}, {"formula": "Ba4Ga2O7", "space_group": "P2_1/c", "share_of_atoms": 0.043, "formation_energy_eV_per_atom": -2.658, "structure_is_from": "the Materials Project"}, {"formula": "BaO2", "space_group": "I4/mmm", "share_of_atoms": 0.03, "formation_energy_eV_per_atom": -2.087, "structure_is_from": "the Materials Project"}], "energy_above_that_mixture_meV_per_atom": 0}, "notes_on_the_results": {"notes": ["Another state ties with parallel spins, which are shown by convention.", "Through its 8 to 11 O, each Ba shares faces with 4 to 8 Ba, 0 to 3 Ga and 0 to 5 Rh, edges with 0 to 5 Ba and 0 to 2 Ga, and corners with 6 to 10 Ba, 0 to 2 Ga and 0 to 3 Rh. Through its 4 to 6 O, each Ga shares faces with 0 to 7 Ba and 0 to 1 Rh, edges with 0 to 7 Ba, and corners with 2 to 4 Ba, 0 to 2 Ga (Ga–O–Ga 167°) and 0 to 2 Rh. Through its 6 O, each Rh shares faces with 7 Ba, 0 to 1 Ga and 0 to 1 Rh, and corners with 4 to 5 Ba and 0 to 2 Ga.", "The relaxed crystal is itself among the listed phases, one built by analogy with a form of Ba₂₀Ga₅Ru₇O₄₄.", "The magnetic order is undecided, since the lowest states are too close to rank with confidence."]}, "run_times": {"relaxation_and_ground_state": ["The learned potential PET-MAD, first guess at the structure, which DFT may not use (76 atoms): 26 s on 4 vCPUs (AMD EPYC).", "r²SCAN single point, 61 runs: from 27 s (76 atoms, 16 k-points, light settings) to 25 min (76 atoms, 96 k-points, spin-polarised) on 16 vCPUs, summing to 3.1 h.", "r²SCAN relaxation, 3 runs (76 atoms, spin-polarised): from 5.9 min (36 k-points, 8 steps) to 16 min (96 k-points, 9 steps) on 16 vCPUs (AMD EPYC), summing to 30 min.", "r²SCAN single point with band energies, 2 runs (76 atoms, 96 k-points, spin-polarised): 6.3 min (bands at 43 k-points) and 11 min (bands at 91 k-points) on 16 vCPUs (AMD EPYC).", "Together these used 62 vCPU-hours."]}}